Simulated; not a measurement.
{"material": "Pmmn Cu₃Sn(001) on Pm-3m MgPd(110)", "family": "joints between two conductors", "design": {"substrate": "MgPd", "film": "Cu3Sn", "fit": 1}, "method": "One abrupt interface between two stoichiometric slabs in vacuum, at 0 K, with the film strained to the substrate. Indices are on the axes of each space group's standard setting. Each crystal was relaxed beforehand in r²SCAN+rVV10 in VASP. The learned potential PET-MAD ranked its faces and endings, and with D3 chose the arrangement, and but for magnetic metals and some other magnets set the film's thinning and inner displacements and each slab's far face, which DFT holds as they are. r²SCAN+rVV10 in our DFT code (PAW, 480 eV, dipole correction) relaxed up to 6 Å on each side of the interface, and the same atoms of each slab alone, for up to three pairs of endings. The values are those of the pair with the highest work of separation less the cost of its two cuts, which is the potential's less what the bare slabs gain in DFT.", "check_against_measurements": {"summary": "The works were compared with published values for 30 pairs. The 6 pairs of solid elements, whose values rest on estimated surface energies, were 0.27 J/m² off (root mean square), but the 24 of a metal on a carbide, nitride or boride, mostly measured as liquid drops and then raised by 28% (the median by which the solid metals' calculated surface energies exceed their liquids' measured surface tensions), were 1.3 J/m² too high on average, and their differences hardly beat predicting none (1.15 against 1.26 J/m²). The work functions of 41 faces, nearly all of elements, were 0.31 eV off, and 0.11 eV too low on average. Works between other compounds, and the distance, are unchecked. About a fifth of the library was added after this comparison: most of its magnets, ordered alloys and semimetals, every crystal of over 24 atoms, and those with Pr, Nd or a noble gas.", "properties": {"work of separation": {"bar": "missed, with an error in a change of 1.18 J/m², against a bar of 0.45 and 1.44 for predicting no change", "least_change_taken_as_resolved": "1.45 J/m²"}, "contact potential": {"bar": "missed, with an error in a change of 0.41 eV, against a bar of 0.30 and 0.82 for predicting no change", "least_change_taken_as_resolved": "0.45 eV"}}}, "warnings": ["Nothing tests how far the two crystals would react in time, or whether this interface could be grown. Other faces, endings or oxygen contents can give very different values."], "substrate": {"formula": "MgPd", "space_group": "Pm-3m", "lattice_lengths_A": [3.142, 3.142, 3.142], "face": "(110)", "cells_in_the_ending": 1, "outer_planes_before_relaxing": "MgPd, MgPd at 2.2 Å", "on_the_relaxed_bare_face": "each element's outermost atom lies at a depth of 0.0 Å for Mg and 0.3 Å for Pd", "bare_work_function_eV": 4.23}, "film": {"formula": "Cu3Sn", "space_group": "Pmmn", "lattice_lengths_A": [4.282, 5.459, 4.757], "face": "(001)", "cells_in_the_ending": 1, "outer_planes_before_relaxing": "CuSn, Cu₂ at 0.9 Å, Cu₂ at 2.4 Å", "on_the_relaxed_bare_face": "each element's outermost atom lies at a depth of 0.0 Å for Sn and 0.4 Å for Cu", "note": "The lattice lengths are the unstrained crystal's, and the bare levels the strained film's.", "bare_work_function_eV": 4.69}, "fit": "3 cells of Cu₃Sn(001) on 5 of MgPd(110), with [100] along [1-10], in 69.8 Å² and 132 atoms; the film is strained by +3.8% and −4.1% in the plane and +0.4% along its normal", "values": {"work_of_separation_J_per_m2": 2.22, "shortest_distance_across_A": 2.56, "contact_potential_eV": 0.46}, "standard_errors": {}, "definitions": {"work_of_separation_J_per_m2": "The energy to part the interface into two relaxed slabs, with the film still strained.", "shortest_distance_across_A": "The shortest distance between an atom of the substrate and one of the film.", "contact_potential_eV": "The film's work function less the substrate's, on the bare faces that join."}, "search": ["the learned potential PET-MAD, with D3's dispersion, relaxed 32 placings, and has a work of separation of 2.43 J/m² for this one", "MgPd ends, before relaxing and in one cell of its face, in MgPd, MgPd at 2.2 Å", "Cu₃Sn ends, before relaxing and in one cell of its face, in CuSn, Cu₂ at 0.9 Å, Cu₂ at 2.4 Å"], "other_endings": [], "bonding": "shortest distance across 2.56 Å (Sn–Pd, the film's atom first); contacts within 1.17 times their covalent radii and 0.7 Å of both atoms' shortest: Sn–Pd 7.2 per nm² at 2.56–3.06 Å, Cu–Pd 5.7 per nm² at 2.60–2.87 Å, Cu–Mg 14.3 per nm² at 2.82–3.15 Å, Sn–Mg 5.7 per nm² at 3.04–3.08 Å", "structure": {"cell_A": [[0.0, 4.444, 0.0], [-15.711, 0.0, 0.0], [0.0, 0.0, 40.32]], "symbols": "Mg Pd Mg Pd Mg Pd Mg Pd Mg Pd Mg Pd Mg Pd Mg Pd Mg Pd Mg Pd Mg Pd Mg Pd Mg Pd Mg Pd Mg Pd Mg Pd Mg Pd Mg Pd Mg Pd Mg Pd Mg Pd Mg Pd Mg Pd Mg Pd Mg Pd Mg Pd Mg Pd Mg Pd Mg Pd Mg Pd Sn Cu Cu Cu Cu Cu Cu Sn Sn Cu Cu Cu Cu Cu Cu Sn Sn Cu Cu Cu Cu Cu Cu Sn Sn Cu Cu Cu Cu Cu Cu Sn Sn Cu Cu Cu Cu Cu Cu Sn Sn Cu Cu Cu Cu Cu Cu Sn Sn Cu Cu Cu Cu Cu Cu Sn Sn Cu Cu Cu Cu Cu Cu Sn Sn Cu Cu Cu Cu Cu Cu Sn", "substrate_atoms": 60, "positions_from_the_learned_potential_A": [[-12.57, 2.22, 7.13], [-11.0, 0.0, 7.36], [-12.57, 4.44, 9.46], [-11.0, 2.22, 9.42], [-12.57, 2.22, 11.64], [-11.0, 0.0, 11.64], [-12.57, 0.01, 13.88], [-11.0, 2.23, 13.82], [-12.58, 2.23, 16.01], [-10.99, 0.01, 16.12], [-12.59, 0.02, 18.35], [-11.05, 2.23, 18.16], [-9.43, 2.22, 7.13], [-7.86, 0.0, 7.36], [-9.43, 4.44, 9.46], [-7.86, 2.22, 9.42], [-9.43, 2.22, 11.64], [-7.86, 0.0, 11.64], [-9.42, 0.0, 13.88], [-7.86, 2.23, 13.84], [-9.47, 2.23, 16.0], [-7.85, 0.01, 16.11], [-9.47, 0.01, 18.55], [-7.84, 2.23, 17.98], [-6.28, 2.22, 7.13], [-4.71, 0.0, 7.36], [-6.28, 4.44, 9.46], [-4.71, 2.22, 9.42], [-6.28, 2.22, 11.64], [-4.71, 0.0, 11.64], [-6.29, 0.01, 13.87], [-4.71, 2.23, 13.82], [-6.23, 2.23, 15.99], [-4.72, 0.01, 16.12], [-6.24, 0.01, 18.59], [-4.66, 2.24, 18.16], [-3.14, 2.22, 7.13], [-1.57, 0.0, 7.36], [-3.14, 4.44, 9.46], [-1.57, 2.22, 9.42], [-3.14, 2.22, 11.64], [-1.57, 0.0, 11.64], [-3.14, 0.01, 13.88], [-1.58, 2.23, 13.81], [-3.13, 2.23, 16.01], [-1.53, 0.01, 16.09], [-3.12, 0.02, 18.32], [-1.49, 2.24, 18.09], [-0.0, 2.22, 7.13], [-14.14, 0.0, 7.36], [-15.71, 4.44, 9.46], [-14.14, 2.22, 9.42], [0.0, 2.22, 11.64], [-14.14, 0.0, 11.64], [-0.0, 0.01, 13.84], [-14.13, 2.23, 13.81], [-0.01, 2.23, 15.93], [-14.18, 0.01, 16.09], [-15.71, 0.02, 18.57], [-14.24, 2.23, 18.06], [-0.1, 0.05, 33.19], [-13.19, 0.05, 32.82], [-11.9, 2.27, 32.26], [-14.48, 2.27, 32.26], [-11.86, 0.05, 30.73], [-14.53, 0.05, 30.73], [-0.1, 2.27, 30.1], [-13.19, 2.27, 29.85], [-0.1, 0.05, 28.38], [-13.19, 0.05, 28.18], [-11.88, 2.27, 27.48], [-14.5, 2.27, 27.48], [-11.88, 0.05, 25.99], [-14.5, 0.05, 25.99], [-0.1, 2.27, 25.27], [-13.21, 2.28, 25.12], [-0.11, 0.05, 23.57], [-13.21, 0.05, 23.37], [-11.9, 2.27, 22.81], [-14.52, 2.27, 22.72], [-11.8, 0.05, 21.18], [-14.51, 0.04, 21.16], [-0.08, 2.25, 20.43], [-13.12, 2.26, 20.42], [-10.57, 0.05, 33.19], [-7.95, 0.05, 32.82], [-6.66, 2.27, 32.26], [-9.25, 2.27, 32.26], [-6.62, 0.05, 30.73], [-9.29, 0.05, 30.73], [-10.58, 2.27, 30.1], [-7.96, 2.27, 29.85], [-10.57, 0.05, 28.38], [-7.95, 0.05, 28.18], [-6.64, 2.27, 27.48], [-9.26, 2.27, 27.48], [-6.64, 0.05, 25.99], [-9.26, 0.05, 25.99], [-10.58, 2.27, 25.3], [-7.95, 2.28, 25.18], [-10.61, 0.05, 23.64], [-7.95, 0.05, 23.56], [-6.63, 2.27, 22.86], [-9.27, 2.27, 22.88], [-6.66, 0.04, 21.36], [-9.26, 0.05, 21.36], [-10.52, 2.28, 20.68], [-7.97, 2.26, 20.53], [-5.34, 0.05, 33.19], [-2.72, 0.05, 32.82], [-1.43, 2.27, 32.26], [-4.01, 2.27, 32.26], [-1.38, 0.05, 30.73], [-4.05, 0.05, 30.73], [-5.34, 2.27, 30.1], [-2.72, 2.27, 29.85], [-5.34, 0.05, 28.38], [-2.72, 0.05, 28.18], [-1.41, 2.27, 27.48], [-4.02, 2.27, 27.48], [-1.41, 0.05, 25.99], [-4.03, 0.05, 25.99], [-5.32, 2.27, 25.29], [-2.7, 2.28, 25.09], [-5.29, 0.05, 23.63], [-2.71, 0.05, 23.28], [-1.39, 2.27, 22.69], [-4.01, 2.27, 22.76], [-1.37, 0.03, 21.09], [-4.13, 0.04, 21.1], [-5.41, 2.26, 20.64], [-2.78, 2.25, 20.39]], "relaxed_positions_A": [[-12.57, 2.22, 7.13], [-11.0, 0.0, 7.36], [-12.57, 4.44, 9.46], [-11.0, 2.22, 9.42], [-12.57, 2.22, 11.64], [-11.0, 0.0, 11.64], [-12.57, 0.01, 13.89], [-11.0, 2.23, 13.82], [-12.58, 2.23, 16.02], [-11.0, 0.01, 16.14], [-12.59, 0.02, 18.39], [-11.05, 2.24, 18.19], [-9.43, 2.22, 7.13], [-7.86, 0.0, 7.36], [-9.43, 4.44, 9.46], [-7.86, 2.22, 9.42], [-9.43, 2.22, 11.64], [-7.86, 0.0, 11.64], [-9.42, 0.01, 13.89], [-7.86, 2.23, 13.84], [-9.47, 2.23, 16.02], [-7.85, 0.01, 16.13], [-9.47, 0.02, 18.61], [-7.85, 2.24, 18.02], [-6.28, 2.22, 7.13], [-4.71, 0.0, 7.36], [-6.28, 4.44, 9.46], [-4.71, 2.22, 9.42], [-6.28, 2.22, 11.64], [-4.71, 0.0, 11.64], [-6.29, 0.01, 13.88], [-4.71, 2.23, 13.82], [-6.24, 2.23, 16.01], [-4.72, 0.01, 16.14], [-6.24, 0.02, 18.65], [-4.67, 2.24, 18.19], [-3.14, 2.22, 7.13], [-1.57, 0.0, 7.36], [-3.14, 4.44, 9.46], [-1.57, 2.22, 9.42], [-3.14, 2.22, 11.64], [-1.57, 0.0, 11.64], [-3.15, 0.01, 13.89], [-1.58, 2.23, 13.81], [-3.14, 2.23, 16.02], [-1.54, 0.01, 16.1], [-3.11, 0.02, 18.37], [-1.5, 2.24, 18.11], [-0.0, 2.22, 7.13], [-14.14, 0.0, 7.36], [-15.71, 4.44, 9.46], [-14.14, 2.22, 9.42], [0.0, 2.22, 11.64], [-14.14, 0.0, 11.64], [-0.0, 0.01, 13.85], [-14.13, 2.23, 13.81], [-0.01, 2.23, 15.96], [-14.17, 0.01, 16.1], [-15.71, 0.02, 18.62], [-14.21, 2.24, 18.08], [-0.1, 0.04, 33.31], [-13.19, 0.04, 32.94], [-11.9, 2.26, 32.38], [-14.48, 2.26, 32.38], [-11.86, 0.04, 30.85], [-14.52, 0.04, 30.85], [-0.1, 2.26, 30.22], [-13.19, 2.26, 29.97], [-0.1, 0.04, 28.5], [-13.19, 0.04, 28.3], [-11.88, 2.26, 27.6], [-14.5, 2.26, 27.6], [-11.88, 0.04, 26.11], [-14.5, 0.04, 26.11], [-0.1, 2.26, 25.41], [-13.2, 2.26, 25.18], [-0.11, 0.04, 23.64], [-13.21, 0.04, 23.42], [-11.9, 2.26, 22.84], [-14.51, 2.26, 22.75], [-11.8, 0.03, 21.24], [-14.51, 0.03, 21.2], [-0.08, 2.25, 20.48], [-13.11, 2.25, 20.45], [-10.57, 0.04, 33.31], [-7.95, 0.04, 32.94], [-6.66, 2.26, 32.38], [-9.25, 2.26, 32.38], [-6.62, 0.04, 30.85], [-9.29, 0.04, 30.85], [-10.58, 2.26, 30.22], [-7.95, 2.26, 29.97], [-10.57, 0.04, 28.5], [-7.95, 0.04, 28.3], [-6.64, 2.26, 27.6], [-9.26, 2.26, 27.6], [-6.64, 0.04, 26.11], [-9.26, 0.04, 26.11], [-10.58, 2.26, 25.43], [-7.95, 2.26, 25.26], [-10.61, 0.04, 23.74], [-7.95, 0.04, 23.65], [-6.64, 2.26, 22.91], [-9.26, 2.26, 22.92], [-6.66, 0.03, 21.44], [-9.26, 0.04, 21.44], [-10.52, 2.26, 20.73], [-7.96, 2.25, 20.57], [-5.34, 0.04, 33.31], [-2.72, 0.04, 32.94], [-1.43, 2.26, 32.38], [-4.01, 2.26, 32.38], [-1.38, 0.04, 30.85], [-4.05, 0.04, 30.85], [-5.34, 2.26, 30.22], [-2.72, 2.26, 29.97], [-5.34, 0.04, 28.5], [-2.72, 0.04, 28.3], [-1.41, 2.26, 27.6], [-4.02, 2.26, 27.6], [-1.41, 0.04, 26.11], [-4.03, 0.04, 26.11], [-5.32, 2.26, 25.43], [-2.7, 2.26, 25.16], [-5.29, 0.04, 23.72], [-2.7, 0.04, 23.32], [-1.4, 2.26, 22.72], [-4.01, 2.26, 22.81], [-1.37, 0.03, 21.13], [-4.13, 0.03, 21.16], [-5.41, 2.25, 20.69], [-2.79, 2.25, 20.42]], "largest_force_eV_per_A": 0.018}, "run_times": ["structure search with the learned potential PET-MAD and D3 (132 atoms): 198 s on 16 vCPUs (AMD EPYC).", "r²SCAN+rVV10 relaxation of a slab in our DFT code, 3 runs (60 to 132 atoms): 117 to 657 s each on 16 vCPUs (AMD EPYC).", "r²SCAN+rVV10 single point of a slab in our DFT code, 3 runs (60 to 132 atoms): 81 to 494 s each on 16 vCPUs (AMD EPYC, Intel Xeon)."]}